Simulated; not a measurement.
{"formula": "Rb3La2UTe6", "space_group": "C2/m", "property": "effective masses", "method": {"name": "r²SCAN+rVV10 without spin–orbit coupling or phonons, as the bare bands' conductivity masses, averaged over each edge's carriers at 300 K", "program": "The DFT code and BoltzTraP2 26.3.1", "known_error": "We have no test on magnets or on bands as narrow as its holes', whose masses depend strongly on the functional, and whose real carriers often hop as small polarons."}, "notes": ["A carrier's mass is the harmonic mean over directions.", "The distance to the next band is the least at one k-point, among the states within 0.1 eV of the edge.", "A density-of-states mass is that of one band with both spins which would hold as many carriers.", "The moments are held in their order, which a real crystal may have lost at 300 K. Another order, even of nearly the same energy, can halve or double a heavy mass.", "Values are capped at 50 mₑ. A heavier mass is only rough, and the interpolation's noise can make it far too light.", "In reality an actinide's 5f bands are much changed by spin–orbit coupling and by correlation, which are left out, so the figures for any edge that is made of them are only a rough guide.", "Coordinates of k are in the reciprocal axes of the conventional cell.", "The remaining notes are on the crystal's structure and ground state.", "A partly filled 5f shell has several states in r²SCAN, and a calculation can end in one that is up to 0.1 eV per atom above the lowest, with another gap and another ranking of the magnetic orders.", "The ground state's moments on uranium are the spins alone, without the orbital moments that spin–orbit coupling brings. The real moments on uranium, and their order, may be quite different, or they may vanish.", "With moments on an open 5f shell, the gap in r²SCAN+rVV10 was typically one to two thirds of HSE06's in our tests, both without spin–orbit coupling, which may narrow them.", "With spin–orbit coupling a gap in r²SCAN+rVV10 is usually too narrow, so it needn't be nearer the real one than the gap without.", "r²SCAN+rVV10 can choose the wrong magnetic order, or give one to a crystal that really has none."], "caution": "Some of these results are doubtful; see the notes after them.", "values": {"electron_mass_mₑ": 0.54, "electron_masses_by_direction_mₑ": {"along a": 0.49, "along b": 0.49, "normal to the ab plane": 0.69}, "electron_density_of_states_mass_mₑ": 0.87, "effective_density_of_conduction_states_at_300_K_per_cm3": 2e+19, "conduction_bottom_at": "zone-boundary point k = (0, 1, 0)", "distance_to_the_next_conduction_band_of_its_spin_eV": 0.17, "distance_to_the_conduction_bottom_of_the_other_spin_eV": 0.13, "hole_mass_mₑ": 21, "hole_masses_by_direction_mₑ": {"along a": 15, "along b": 15, "normal to the ab plane": "over 50"}, "hole_density_of_states_mass_mₑ": 11, "effective_density_of_valence_states_at_300_K_per_cm3": 9e+20, "valence_top_at": "near k = (0.67, 0, −0.53)", "distance_to_the_next_valence_band_of_its_spin_eV": 0.0, "distance_to_the_valence_top_of_the_other_spin_eV": 1.39}, "structure": {"cell": {"a": 8.113, "b": 14.053, "c": 8.847, "beta": 107.8}, "sites": [["Rb", "2a", 0, 0, 0], ["Rb", "4g", 0, 0.332, 0], ["La", "4h", 0, 0.1665, 0.5], ["U", "2d", 0, 0.5, 0.5], ["Te", "4i", 0.2406, 0, 0.7097], ["Te", "8j", 0.2344, 0.3353, 0.7091]], "relaxed_in": "r²SCAN+rVV10", "starting_structure": "a calculated one from the Alexandria database"}, "ground_state": {"method": "r²SCAN+rVV10", "program": "dft", "energy_above_hull_meV_per_atom": 0, "magnetic_order": "ferromagnetic", "kind_of_order_is_decided_in_this_method": false}, "notes_on_the_results": {"notes": ["Holes, whose edge lies at a point near k = (0.67, 0, −0.53): 14.7 mₑ along a, 14.8 along b and 180 normal to the ab plane, with a harmonic mean of 21.2. Their density-of-states mass, that of one band with both spins which would hold as many carriers as all their valleys do, is 10.9 mₑ. At the edge's own wavevector, the next band of its spin lies 0.05 eV lower. Among the states within 0.1 eV of the edge, that vertical distance falls to zero. The other spin's edge lies about 1.39 eV lower.", "HSE06 puts the conduction bottom at zone-boundary point k = (0.5, 0.5, −0.5), so the electrons' masses may differ from these.", "The gap of these bands, 0.52 eV, is well under HSE06's, 1.42, so their edges may be other states than the real ones, or have other shapes.", "The remaining notes are on the crystal's structure and ground state.", "The magnetic order is undecided, since the lowest states are too close to rank with confidence.", "The gap depends on the order: in r²SCAN+rVV10 and on the same k-points, another state, with opposed spins and no net moment, has a gap that is 0.05 eV wider.", "The magnetic order is in doubt, since the runs that ranked the orders may have filled the orbitals differently."]}, "run_times": {"this_property": ["r²SCAN+rVV10 single point with band energies, 7 runs (12 atoms, 100 k-points, spin-polarised): from 2.1 min (bands at 1 k-point) to 4.9 min (bands at 320 k-points) on 16 vCPUs, summing to 26 min.", "BoltzTraP2, band interpolation and Boltzmann transport (12 atoms, 9 bands, 734 irreducible k-points): 26 s on 4 vCPUs (AMD EPYC).", "Together these used 6.9 vCPU-hours."]}}